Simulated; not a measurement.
{"series": "Splitting the dimer of In(OMe)Z2, in the gas", "what_changes": "the ligand Z", "about": "These values are gathered from the members' own records, and the series may have further members that aren't given here. A pair of members is compared in the methods that have both. The methods disagree on it if two put it in opposite orders, each by more than any stated margin, and it's otherwise too close to tell if one is within that margin. Signs are counted likewise. A percentage is null where the mean size is within the margin. Agreement between methods doesn't show that they're right.", "quantities": [{"quantity": "the reaction's enthalpy at 298 K, in kJ/mol", "methods_and_checks": ["Single points, in Gaussian bases, on PBE0-D3(BJ) structures, with shared vibrational and spin–orbit terms. CCSD(T) is in a triple-zeta basis, with MP2's correction to quadruple zeta. A member may never have been made. The check that follows covers only the members that are marked as within it. On 20 measured enthalpies of splitting dimers (halides of Li, Na, K, Al, Ga, In, Sn and Fe, and Al2Me6), ωB97M-V is off by a mean of 5 kJ/mol (3.1%), and passes the marks that were set beforehand."], "members": [{"member": "InH2(OMe) (Z = H)", "note": "The dimer is bridged by 2 OMe.", "ωB97M-V": 207.8, "PBE0-D3(BJ)": 196.6, "r²SCAN-D4": 204.7, "ωB97M(2)": 209.9, "CCSD(T)": 211.2}, {"member": "InMe2(OMe) (Z = Me)", "note": "The dimer is bridged by 2 OMe.", "ωB97M-V": 208.1, "PBE0-D3(BJ)": 196.2, "r²SCAN-D4": 203.6, "ωB97M(2)": 209.1, "CCSD(T)": 212.2}, {"member": "InCl2(OMe) (Z = Cl)", "note": "The dimer is bridged by 2 OMe.", "ωB97M-V": 239.2, "PBE0-D3(BJ)": 225.9, "r²SCAN-D4": 231.6, "ωB97M(2)": 241.9, "CCSD(T)": 242.9}], "agreement": {"margin": 4.0, "all methods": {"on_each_member's_sign": {"agree": 3, "disagree": 0}, "on_each_pair's_order": {"agree": 2, "disagree": 0, "too_close_to_tell": 1}}, "PBE0-D3(BJ) against ωB97M-V": {"on_each_member's_sign": {"agree": 3, "disagree": 0}, "on_each_pair's_order": {"agree": 2, "disagree": 0, "too_close_to_tell": 1}, "mean_difference": -12.1, "mean_absolute_difference_as_percent_of_the_mean_size": 5.6, "mean_absolute_difference_in_changes_between_members_as_percent_of_their_mean_size": 6.7}, "r²SCAN-D4 against ωB97M-V": {"on_each_member's_sign": {"agree": 3, "disagree": 0}, "on_each_pair's_order": {"agree": 2, "disagree": 0, "too_close_to_tell": 1}, "mean_difference": -5.07, "mean_absolute_difference_as_percent_of_the_mean_size": 2.3, "mean_absolute_difference_in_changes_between_members_as_percent_of_their_mean_size": 14.3}, "ωB97M(2) against ωB97M-V": {"on_each_member's_sign": {"agree": 3, "disagree": 0}, "on_each_pair's_order": {"agree": 2, "disagree": 0, "too_close_to_tell": 1}, "mean_difference": 1.93, "mean_absolute_difference_as_percent_of_the_mean_size": 0.9, "mean_absolute_difference_in_changes_between_members_as_percent_of_their_mean_size": 5.4}, "CCSD(T) against ωB97M-V": {"on_each_member's_sign": {"agree": 3, "disagree": 0}, "on_each_pair's_order": {"agree": 2, "disagree": 0, "too_close_to_tell": 1}, "mean_difference": 3.73, "mean_absolute_difference_as_percent_of_the_mean_size": 1.7, "mean_absolute_difference_in_changes_between_members_as_percent_of_their_mean_size": 2.2}}}]}